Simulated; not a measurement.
{"formula": "YVO4", "space_group": "Cmcm", "property": "point defect", "of": {"defect": "Nd on Y's site"}, "method": {"name": "r²SCAN supercell at one k-point, searched from several starting structures in PBEsol, corrected for its size, and set against HSE06's band edges, with the 4f electrons of Nd held in the core, as many as Nd³⁺ has", "program": "VASP 6.6.1, with our DFT code for the band edges and the permittivity, and pydefect 0.10.1 for the correction", "known_error": "This sort of defect wasn't checked systematically, but donors' levels deeper than 0.1 eV were 0.4 eV from measured ones on average, and anion vacancies' 0.6 eV; any level at which the 4f shell of Nd gains or loses an electron is missing, and so is any charge that needs one; formation energies were 0.5 eV off for Schottky and Frenkel pairs, nearly all in halides, and a like calculation of neutral oxygen vacancies was 0.8 eV off."}, "notes": ["Charges from +4 to −2 were calculated, in a supercell of 72 atoms whose images lie 9.7 Å apart. There, at one mean-value k-point, away from Γ, VASP relaxed 22 defect structures with PBEsol, and then, with r²SCAN, the best at each charge that the defect held. A relaxation stops, often at its first step in the second functional, once it is predicted to gain under 4 meV more in the first or 8 meV in the second, and that gain is counted. One that runs out of steps may have up to 50 meV left. The size correction (after Kumagai and Oba) uses a static permittivity of 9.8 to 16.8 by axis.", "The 4f electrons of Nd are held in the core, so any band edge, level or trapping that they would bring is left out.", "The remaining notes are on the crystal's structure and ground state.", "In our tests on thirteen oxides of pentavalent V, the gap in r²SCAN was from 13% narrower than the measured one to 30% wider, and more often wider."], "caution": "Some of these results are doubtful; see the notes after them.", "values": {"host_band_gap_eV": 4.88, "stable_charges": [2, 0], "further_charges_may_be_stable": true, "transition_levels": [{"charges": "+2/0", "above_valence_band_eV": 0.75, "below_conduction_band_eV": 4.13}], "formation_energy_with_fermi_level_at_valence_band_top_eV": {"+2": null, "0": 0.83}, "formation_energy_with_fermi_level_in_mid_gap_eV": 0.83, "growth_for_these_energies": {"favours_the_defect": "most", "chemical_potentials_from_elements_at_0_K_eV": {"Nd": -6.39, "Y": -6.06}, "in_equilibrium_with": ["solid NdVO₄ from the Materials Project"]}}, "structure": {"cell": {"a": 5.781, "b": 8.639, "c": 7.165}, "sites": [["Y", "4a", 0, 0, 0], ["V", "4c", 0, 0.3648, 0.25], ["O", "8f", 0, 0.2555, 0.0582], ["O", "8g", 0.2452, 0.9757, 0.25]], "relaxed_in": "r²SCAN", "starting_structure": "a calculated one from the Open Quantum Materials Database"}, "ground_state": {"method": "r²SCAN", "program": "our DFT code", "energy_above_hull_meV_per_atom": 97, "magnetic_order": "none"}, "notes_on_the_results": {"notes": ["Aligned by the mean electrostatic potential, HSE06's valence-band top lies 0.68 eV below r²SCAN's, and its conduction-band bottom 0.53 eV above r²SCAN's, whose gap is 3.66 eV with the supercell's settings. Unless it is said below, a deep level stays put while those edges move, so its depth changes by that edge's shift.", "The level (+2/0) takes more than one electron at once, but there the charge +1 lies 0.03 eV higher with its hole self-trapped (and its self-interaction taken out), so near that a negative U isn't shown.", "At a charge of 0, it has 6 O at 2.35 to 2.38 Å, where Y had 6 O at 2.25 to 2.29 Å. At a charge of +2, it has 7 O at 2.39 to 2.69 Å, where Y had 6 O at 2.25 to 2.29 Å (of which 1 O is now 3.14 Å away), and lies 0.9 Å off the site, and one O atom has moved 1.1 Å away from the defect's site, and two O have formed a bond of 1.47 Å. At a charge of +3, with one unpaired electron and 80% of the atoms' spin on two O, it has 8 O at 2.39 to 2.77 Å, where Y had 6 O at 2.25 to 2.29 Å (of which 1 O is now 3.06 Å away), and lies 1.0 Å off the site, and 2 O atoms have moved 0.9 to 1.2 Å off their sites, and two O have formed a bond of 1.34 Å.", "Lower forms of this crystal don't count as competing phases. So where a listed phase is only such a form with defects in it, as judged by its atoms' distances to their neighbours, its energy is raised by this crystal's height above that form.", "The following capture's numbers are only for information, and aren't settled, since one of its two states is never stable. At a charge of +1 the defect can capture an electron from the conduction-band bottom, which frees 4.16 eV. The atoms then move, by 9.1 amu^½ Å in mass-weighted distance, and give 1.21 eV to phonons, so the emission peaks at 2.95 eV. Of that relaxation, 0.35 eV is the correction for the cell's size, mostly for the ions' polarisation beyond it. The motion and its forces are only those within the cell. By the forces that set off that motion, the phonons' mean energy is 71 meV, and so the Huang–Rhys factor is 17. That makes the band 0.69 eV wide at half its height in the cold, and 0.74 eV at 300 K. The two states' parabolas cross 1.8 eV up, which is the classical barrier to capture without light. Any error in HSE06's gap passes into these energies. This capture is at the level (+1/0), 0.72 eV above the valence-band top and 4.16 eV below the conduction-band bottom. That isn't among the levels above, since the state at a charge of +1 misses being stable by 0.03 eV where it comes nearest. In that state the hole traps itself. 66% of its orbital is on one O, with 14% in all on two more O and 7% on one V nearby. The first O's bond to V, of 1.68 Å, lengthens by 0.11 Å, and its bond to Nd, of 2.35 Å, lengthens by 0.29 Å.", "At a charge of +3 the last hole lies on the host, is repelled by the defect, and is bound by less than the valence-band top moves from r²SCAN to HSE06, so that charge isn't counted. Whether a charge more positive than +2 is stable isn't known, since that turns on an energy that this method can't give.", "With the Fermi level at the valence-band top, the formation energy is 0.11 eV at a charge of +1. By these runs that charge is never stable.", "O₂ is taken as no richer than at 1000 K and 1 bar, and all else is at 0 K. With the Fermi level near enough to the valence-band top its energy is below zero, so it would form until it had pushed the Fermi level back.", "By this method, but for the move of the valence-band top to HSE06's, the last hole at a charge of +2 is bound hardly more deeply, if at all, than one that traps itself in the perfect crystal, which gains 0.57 eV with its self-interaction avoided. So it may belong or pass to the host, and that charge may not be stable. An electron that might trap itself beside it wasn't sought. This Nd has no valence electron left to give once the defect's charge is 0, so at +2 the further holes are on the host's atoms. Only the nearest neighbours are listed, so longer bonds may be left out. In such a compound of V, HSE06's gap may be too wide as well as too narrow, and the levels' depths err with it. The edges' error also passes into the formation energies of charged states, and of those with a shallow or localised carrier.", "With two or more holes, this defect may have a lower structure than the search found, since the atoms around it can then bond or move in more ways than were tried. So the values that this is likeliest to change aren't given, and the others are for the structures that were found.", "The remaining notes are on the crystal's structure and ground state.", "The crystal lies 97 meV per atom above another structure of this formula, a measured one (COD 9009764) in space group I4_1/amd."]}, "run_times": {"this_property": ["Our DFT code, r²SCAN single point (12 atoms, 48 k-points): 8 s on 4 vCPUs (Intel Xeon).", "Our DFT code, HSE06 single point with band energies (12 atoms, 32 k-points, bands at 1 k-point): 20 s on 16 vCPUs (AMD EPYC).", "Our DFT code, r²SCAN single point with band energies (12 atoms, 120 k-points, bands at 4 k-points): 14 s on 4 vCPUs (Intel Xeon).", "Our DFT code, r²SCAN DFPT Γ-point phonons, permittivity and Born charges with their ground state (12 atoms, 48 k-points, further k-points of its own for the field's response): 18 s on 16 vCPUs (AMD EPYC).", "pydefect, finite-size charge corrections, 24 runs: 2 to 8 s each on 4 vCPUs (AMD EPYC), summing to 76 s.", "Its runs, timed or not, include those on the perfect crystal, and any on an element, but not those behind its hull of competing phases."]}}